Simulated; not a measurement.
{"formula": "VFe2AlB4", "space_group": "Pmmm", "property": "altermagnetism and spin splitting", "method": {"name": "r²SCAN", "program": "dft", "known_error": "Its classing of a given order agreed with a second analysis for all 137 antiferromagnets in our tests, so it is as sure as the calculated order and structure."}, "notes": ["The remaining notes are on the crystal's structure and ground state.", "r²SCAN puts the magnetic metals Cr, Fe and Co too low in energy beside many of their compounds, so one that has been made can seem unstable, most of all where that element is among its competing phases.", "r²SCAN can give a metal moments that are too large, or that the real one lacks, and can choose the wrong order."], "structure": {"cell": {"a": 2.929, "b": 2.929, "c": 8.005}, "sites": [["V", "1a", 0, 0, 0], ["Fe", "2r", 0, 0.5, 0.2996], ["Al", "1d", 0.5, 0, 0.5], ["B", "2s", 0.5, 0, 0.2232], ["B", "2t", 0.5, 0.5, 0.1088]], "relaxed_in": "r²SCAN", "starting_structure": "a calculated one, made by putting other elements into a structure from the Materials Project or the Crystallography Open Database and relaxing it with the learned potential PET-OMat"}, "values": {"is_altermagnet": false, "largest_spin_moment_within_a_sphere_μB": 1.53}, "ground_state": {"method": "r²SCAN", "program": "dft", "energy_above_hull_meV_per_atom": 3, "magnetic_order": "antiferromagnetic"}, "notes_on_the_results": {"notes": ["In the calculated order, spins are parallel out to 4.34 Å, and opposed in all of the Fe–Fe pairs at 4.80 Å and in none at 5.24 Å. The real crystal's pattern can be another.", "It isn't an altermagnet, since a translation takes one spin's atoms to the other's, which makes the two spins' bands the same at every k-point. None of the orders that were searched is one."]}}